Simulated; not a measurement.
{"material": "amorphous Si₇₃B₂₇ oxide", "nominal_atomic_percent": {"B": 9.42, "O": 65.1, "Si": 25.48}, "how_its_cells_were_made": "The learned potential PET-MAD-S 1.6 cooled 6 melts of about 102 atoms (starting temperature 4200 to 4500 K) at 120 K/ps, with its pressure corrected to DFT's, to 45% of their starting temperature, and then to 300 K in a few ps. VASP, in r²SCAN+rVV10 without spin, then relaxed each glass's atoms and volume at 0 K. Springs kept the hot anions from pairing. So fast a quench leaves more disorder than a real glass has, and the composition may really crystallise or unmix.", "cell": "Number 2 of 6. One cell's values scatter about the glass's.", "atoms_in_the_cell": {"B": 10, "O": 67, "Si": 26}, "structure": {"method": "A learned potential's quench, last relaxed in r²SCAN+rVV10 by our DFT code.", "cubic_cell_side_angstrom": 11.515, "positions_angstrom": {"B": [[7.11, 7.17, 0.32], [9.09, 2.39, 3.47], [0.99, 1.42, 2.69], [6.44, 10.97, 0.21], [6.98, 3.69, 3.4], [10.85, 0.94, 4.57], [7.4, 4.86, 7.83], [5.88, 8.19, 9.87], [7.44, 4.98, 1.2], [3.44, 8.25, 10.32]], "O": [[1.58, 1.0, 6.76], [3.49, 11.05, 4.33], [8.45, 7.46, 0.35], [4.57, 8.3, 9.54], [11.06, 3.72, 0.16], [10.81, 8.3, 6.46], [7.38, 0.24, 11.17], [5.7, 6.57, 4.99], [3.1, 9.28, 11.16], [11.32, 11.06, 8.15], [7.9, 2.84, 3.94], [11.49, 9.23, 10.1], [8.43, 1.59, 9.18], [5.29, 10.72, 11.04], [1.45, 10.37, 2.47], [1.67, 7.26, 5.84], [2.39, 3.43, 7.49], [9.47, 8.03, 8.94], [2.44, 4.91, 5.4], [9.5, 7.42, 4.28], [1.44, 5.21, 1.03], [9.61, 1.33, 4.16], [0.49, 1.34, 3.96], [10.43, 9.3, 2.39], [2.34, 1.2, 2.57], [6.0, 4.14, 4.23], [1.3, 4.92, 9.94], [7.21, 4.99, 6.48], [0.94, 5.9, 3.54], [9.15, 9.68, 4.85], [10.54, 6.2, 1.78], [9.7, 3.01, 2.41], [9.46, 1.7, 0.14], [7.9, 5.93, 8.54], [2.59, 7.19, 10.24], [0.51, 7.09, 8.69], [10.64, 6.67, 10.81], [0.22, 1.64, 1.59], [6.21, 7.96, 11.18], [9.69, 11.05, 10.2], [3.02, 0.43, 11.4], [1.06, 7.82, 1.78], [6.93, 1.71, 6.73], [2.78, 5.89, 7.95], [4.46, 8.82, 5.26], [4.69, 4.64, 6.58], [5.29, 11.03, 6.43], [4.11, 1.71, 6.79], [1.36, 9.9, 6.44], [6.61, 6.05, 0.94], [6.82, 8.28, 8.88], [7.14, 3.71, 8.52], [1.89, 2.76, 11.18], [10.94, 0.12, 5.65], [0.64, 0.4, 10.45], [8.22, 7.87, 6.69], [6.08, 10.49, 4.0], [7.84, 8.79, 2.73], [5.37, 8.27, 2.86], [3.93, 10.61, 1.82], [8.66, 4.93, 0.56], [0.57, 8.79, 4.22], [2.68, 1.37, 9.06], [6.59, 10.48, 1.46], [5.81, 1.21, 8.73], [3.35, 6.89, 3.82], [7.03, 4.02, 2.07]], "Si": [[9.59, 6.29, 0.47], [3.09, 4.72, 6.87], [7.16, 2.1, 8.33], [8.74, 0.78, 10.56], [10.47, 2.52, 1.07], [4.81, 10.38, 5.02], [0.64, 6.26, 1.99], [10.9, 7.78, 9.64], [5.5, 0.96, 7.11], [8.1, 7.52, 8.27], [5.88, 5.06, 5.56], [2.82, 11.19, 2.85], [0.75, 8.56, 5.79], [2.08, 6.26, 4.62], [1.82, 6.26, 9.18], [3.83, 10.61, 0.19], [2.69, 1.86, 7.53], [11.21, 10.8, 9.74], [0.55, 11.29, 6.75], [6.41, 9.53, 2.74], [2.01, 1.28, 10.52], [9.39, 8.28, 5.69], [1.08, 4.16, 11.33], [9.26, 8.83, 3.43], [4.74, 7.61, 4.21], [0.52, 9.08, 2.66]]}}, "density": {"method": "The volume that VASP's r²SCAN+rVV10 gave after the learned potential's quench.", "known_error": "It was 4% from the measured density (root mean square) in 45 oxide glasses and dense films.", "g_per_cm3": 2.08}, "thermal_conductivity": {"method": "Calculated by the harmonic theory of Allen and Feldman, in r²SCAN+rVV10 without spin, by our plane-wave PAW DFT code. That relaxed the cell's atoms again at its volume, to 0.003 eV/Å, and found its force constants by perturbation theory, at 500 eV and Γ. They were interpolated to 4×4×4 wavevectors, with the long-ranged forces of the Born charges. A mode's diffusivity sums its couplings to the others by the heat flux, and we gave that sum's delta function a Gaussian's standard deviation of 1.6 meV, which is four spacings of the lower half of the modes. The modes have Bose–Einstein statistics, and the structure is frozen at every temperature. Anharmonicity, the long free paths of sound waves, any electrons' heat and a film's interfaces are left out.", "known_error": "It usually reads low, and it failed its check on films. For about 55 bulk oxide glasses at room temperature, it gave a median 0.8 of the measured value, and 0.65 to 1.1 for eight in ten. About a quarter of those were measured as diffusivities, which we multiplied by our own heat capacities. For 19 oxide and nitride films the median was 0.8 too, but that range was 0.5 to 1.6, and it predicted the changes between one laboratory's films no better than assuming none. In–Zn and In–Ga–Zn oxides read 0.45 to 0.75, and no oxide of Hf or Zr could be checked. Other temperatures are nearly unchecked, and the cold values can be much lower still, as Si₃N₄'s was at 100 K.", "at_300_k_w_per_m_k": 0.797, "along_x_y_and_z_at_300_k_w_per_m_k": [0.855, 0.794, 0.741], "by_temperature_w_per_m_k": {"100 K": 0.395, "150 K": 0.545, "200 K": 0.653, "250 K": 0.734, "300 K": 0.797, "400 K": 0.885, "500 K": 0.942, "600 K": 0.981}}, "dielectric_response": {"method": "Perturbation theory in r²SCAN+rVV10 by our DFT code, on a shifted 2×2×2 mesh, with the ions' part from the harmonic modes at Γ. One soft mode can dominate that part in a cell.", "known_error": "These weren't themselves checked against measurements. In 356 oxide cells both constants were a median 2% above those of a method in VASP, whose static constant erred by about 25% against measured oxides. That one was 1.6 to 1.8 times too high for five of nine films with much La or Zr, and only 0.4 to 0.6 of the four highest measured constants, those of Nb₂O₅, SrTa₂O₆, LaLuO₃ and a bismuth borate.", "electronic_dielectric_constant": 2.11, "static_dielectric_constant": 3.57, "mean_born_charges_e": {"B": 2.27, "O": -1.58, "Si": 3.19}}, "run_times": ["r²SCAN+rVV10 relaxation, perturbation theory with a field and Allen–Feldman sums in our DFT code (103 atoms): 453 s on 16 vCPUs (AMD EPYC)."]}